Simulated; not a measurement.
{"formula": "Cu5Zn4Al", "space_group": "P4/mmm", "property": "Bader charges", "method": {"name": "r²SCAN, with Bader's analysis of the density", "program": "our DFT code", "known_error": "In our tests on over 100 crystals, our DFT code's and VASP's mean charges of an element differed by 0.01 e in the median, and by about 0.3 e at most, in perchlorates, where our DFT code's match a calculation with all the electrons."}, "notes": ["Sites are numbered by element in the order of the structure's list, and are given only where an element's atoms differ by 0.05 e or more.", "A Bader charge is not an oxidation state: in a salt it's usually smaller, and in an alloy it also counts how the atoms share the space.", "Our own script averages the atoms' charges, and gives any maximum of the density on a bond between two like atoms of a non-metal or metalloid to those atoms.", "Electrons between the atoms, as in an electride, count as an atom's unless the density has a maximum there."], "structure": {"cell": {"a": 2.927, "c": 14.605}, "sites": [["Cu", "1a", 0, 0, 0], ["Cu", "2g", 0, 0, 0.1991], ["Cu", "2g", 0, 0, 0.3993], ["Zn", "2h", 0.5, 0.5, 0.0994], ["Zn", "2h", 0.5, 0.5, 0.2981], ["Al", "1d", 0.5, 0.5, 0.5]], "relaxed_in": "r²SCAN", "starting_structure": "a calculated one from the Alexandria database"}, "values": {"mean_charges_e": {"Cu": -0.44, "Zn": 0.17, "Al": 1.52}, "charges_of_unlike_sites_e": {"Cu1": -0.17, "Cu2": -0.17, "Cu3": -0.84}, "mean_basin_volumes_Å3": {"Cu": 13.7, "Zn": 12.2, "Al": 7.7}}, "ground_state": {"method": "r²SCAN", "program": "our DFT code", "energy_above_hull_meV_per_atom": 20, "magnetic_order": "none"}, "run_times": {"this_property": ["Our DFT code, r²SCAN single point with Bader charges (10 atoms, 864 k-points): 36 s on 4 vCPUs (AMD EPYC)."]}}